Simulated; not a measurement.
{"formula": "Fr4InSbCl12", "space_group": "P4/mmm", "property": "electric field gradients and quadrupole couplings", "method": {"name": "r²SCAN+rVV10", "program": "dft", "known_error": "In our tests on 74 crystals, 83 quadrupole couplings of various elements lay typically 10% from the measured ones, and within 25% four times in five, though small ones can be far off."}, "notes": ["The gradients are for atoms at rest. Vzz is the tensor's principal value of largest size. A coupling is the size of eQVzz/h, for the isotope's tabulated quadrupole moment Q (Stone, IAEA, INDC(NDS)-0833, 2021). A site's number counts its element's sites in the structure's order.", "Spin–orbit coupling is left out, which can move the gradients at and beside In and Sb. In our tests it moved some heavy elements' by next to nothing, and Bi's in Bi₂Se₃ by over half.", "We haven't compared a gradient at Fr with measurement, so the known error doesn't cover it.", "The remaining notes are on the crystal's structure and ground state.", "Nearly all the compounds of Fr from which the hull is built are copies of like elements' compounds, so a missing competing phase is likelier than usual.", "The gap of a halide in r²SCAN+rVV10 is typically 25 to 35% too narrow, by our tests."], "structure": {"cell": {"a": 7.407, "c": 10.345}, "sites": [["Fr", "4i", 0, 0.5, 0.2313], ["In", "1a", 0, 0, 0], ["Sb", "1d", 0.5, 0.5, 0.5], ["Cl", "2g", 0, 0, 0.247], ["Cl", "2h", 0.5, 0.5, 0.2686], ["Cl", "4j", 0.2418, 0.2418, 0], ["Cl", "4k", 0.271, 0.271, 0.5]], "relaxed_in": "r²SCAN+rVV10", "starting_structure": "a guess, made by putting other elements into another crystal's structure, with its cell estimated from like compounds, by learned potentials and a fit to DFT's volumes"}, "values": {"sites": {"Fr": {"Vzz_1e21_V_per_m2": -6.72, "asymmetry": 0.37}, "In": {"Vzz_1e21_V_per_m2": 1.21, "asymmetry": 0.0, "isotope": "115In", "quadrupole_coupling_size_MHz": 22.6, "highest_NQR_line_MHz": 3.77}, "Sb": {"Vzz_1e21_V_per_m2": -0.79, "asymmetry": 0.0, "isotope": "121Sb", "quadrupole_coupling_size_MHz": 10.3, "highest_NQR_line_MHz": 3.1}, "Cl1": {"Vzz_1e21_V_per_m2": 10.3, "asymmetry": 0.0, "Vzz_axis": "along c (towards a neighbouring In)", "isotope": "35Cl", "quadrupole_coupling_size_MHz": 20.4, "highest_NQR_line_MHz": 10.2}, "Cl2": {"Vzz_1e21_V_per_m2": 24.2, "asymmetry": 0.0, "Vzz_axis": "along c (towards a neighbouring Sb)", "isotope": "35Cl", "quadrupole_coupling_size_MHz": 47.8, "highest_NQR_line_MHz": 23.9}, "Cl3": {"Vzz_1e21_V_per_m2": 10.4, "asymmetry": 0.04, "Vzz_axis": "at right angles to c (towards a neighbouring In)", "isotope": "35Cl", "quadrupole_coupling_size_MHz": 20.5, "highest_NQR_line_MHz": 10.2}, "Cl4": {"Vzz_1e21_V_per_m2": 23.9, "asymmetry": 0.03, "Vzz_axis": "at right angles to c (towards a neighbouring Sb)", "isotope": "35Cl", "quadrupole_coupling_size_MHz": 47.2, "highest_NQR_line_MHz": 23.6}}}, "ground_state": {"method": "r²SCAN+rVV10", "program": "dft", "energy_above_hull_meV_per_atom": 0, "magnetic_order": "none"}, "notes_on_the_results": {"notes": ["By Löwdin's projections, Cl2's p orbital along the axis of Vzz holds 1.51 electrons, and the two across it 1.94 each on average; Cl3's p orbital along the axis of Vzz holds 1.73 electrons, and the two across it 1.94 each on average; Cl4's p orbital along the axis of Vzz holds 1.52 electrons, and the two across it 1.94 each on average. These counts move charge from anions to cations, so they compare only between sites with like neighbours, and to about 0.03 electron. In our tests such counts followed large changes of a gradient, but not always those of about 10%."]}, "run_times": {"this_property": ["r²SCAN+rVV10 single point with electric field gradients (18 atoms, 64 k-points): 69 s on 4 vCPUs (Intel Xeon).", "r²SCAN+rVV10 single point (18 atoms, 64 k-points): 56 s on 4 vCPUs (Intel Xeon).", "Together these used 8.3 vCPU-minutes."]}}